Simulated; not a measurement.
{"formula": "Cd2SiAs4", "space_group": "Pnma", "property": "electric field gradients and quadrupole couplings", "method": {"name": "r²SCAN", "program": "dft", "known_error": "In our tests on 74 crystals, 83 quadrupole couplings of various elements lay typically 10% from the measured ones, and within 25% four times in five, though small ones can be far off."}, "notes": ["The gradients are for atoms at rest. Vzz is the tensor's principal value of largest size. A coupling is the size of eQVzz/h, for the isotope's tabulated quadrupole moment Q (Stone, IAEA, INDC(NDS)-0833, 2021). A site's number counts its element's sites in the structure's order."], "caution": "Some of these results are doubtful; see the notes after them.", "structure": {"cell": {"a": 7.279, "b": 7.362, "c": 12.652}, "sites": [["Cd", "8d", 0.0986, 0.0158, 0.13], ["Si", "4c", 0.4187, 0.25, 0.9195], ["As", "4c", 0.1049, 0.25, 0.9625], ["As", "4c", 0.1099, 0.25, 0.4264], ["As", "8d", 0.0389, -0.005, 0.673]], "relaxed_in": "r²SCAN", "starting_structure": "a guess, made by putting other elements into another crystal's structure, and relaxing or resizing it with learned potentials"}, "values": {"sites": {"Cd": {"Vzz_1e21_V_per_m2": 10.7, "asymmetry": 0.19}, "Si": {"Vzz_1e21_V_per_m2": -0.6, "asymmetry": 0.43}, "As1": {"Vzz_1e21_V_per_m2": 9.79, "asymmetry": 0.97, "isotope": "75As", "quadrupole_coupling_size_MHz": 73.7, "highest_NQR_line_MHz": 42.2}, "As2": {"Vzz_1e21_V_per_m2": -17.6, "asymmetry": 0.42, "Vzz_axis": "at 37° to its shortest bond (to Si)", "isotope": "75As", "quadrupole_coupling_size_MHz": 132, "highest_NQR_line_MHz": 68.0}, "As3": {"Vzz_1e21_V_per_m2": 15.3, "asymmetry": 0.89, "Vzz_axis": "at 68° to its shortest bond (to Si)", "isotope": "75As", "quadrupole_coupling_size_MHz": 115, "highest_NQR_line_MHz": 64.5}}}, "ground_state": {"method": "r²SCAN", "program": "dft", "energy_above_hull_meV_per_atom": 6, "magnetic_order": "none"}, "notes_on_the_results": {"notes": ["By Löwdin's projections, As1's p orbital along the axis of Vzz holds 1.20 electrons, and the two across it 1.55 each on average; As2's p orbital along the axis of Vzz holds 1.34 electrons, and the two across it 0.99 each on average; As3's p orbital along the axis of Vzz holds 1.03 electrons, and the two across it 1.41 each on average. These counts move charge from anions to cations, so they compare only between sites with like neighbours, and to about 0.03 electron. In our tests such counts followed large changes of a gradient, but not always those of about 10%.", "Where the asymmetry is near 1, Vzz's sign and axis say little.", "The remaining notes are on the crystal's structure and ground state.", "At its size, the gap in r²SCAN is typically 20 to 40% too narrow, by our tests, and can be under half the real one."]}, "run_times": {"this_property": ["r²SCAN single point with electric field gradients (28 atoms, 75 k-points): 16 s on 16 vCPUs (AMD EPYC).", "r²SCAN single point (28 atoms, 75 k-points): 27 s on 16 vCPUs (AMD EPYC).", "Together these used 11 vCPU-minutes."]}}